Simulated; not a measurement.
{"formula": "Cs2Ba3(P2O7)2", "space_group": "P2_12_12_1", "property": "relaxed structure and ground state", "method": {"name": "revPBE+D3", "program": "dft", "in_general": "The crystal is relaxed with density functional theory in a plane-wave PAW code, using revPBE+D3, with spin. That is revPBE, a GGA functional, with the D3(BJ) correction for dispersion forces. DFT starts from a learned potential's guess (PET-MAD or PET-OMat) where that lies near the starting structure, and from the starting structure too where the guess goes far. A few collinear magnetic orders are tried wherever a moment survives, and the relaxation keeps the starting symmetry unless such an order lowers it. All this is at 0 K, for perfectly ordered crystals, without zero-point energy, spin–orbit coupling or a Hubbard U."}, "structure": {"cell": {"a": 9.037, "b": 9.748, "c": 18.914}, "sites": [["Cs", "4a", 0.0842, 0.1932, 0.1263], ["Cs", "4a", 0.2329, 0.6661, 0.8277], ["Ba", "4a", 0.0632, 0.0347, 0.507], ["Ba", "4a", 0.0864, 0.1503, 0.8854], ["Ba", "4a", 0.2532, 0.6687, 0.1635], ["P", "4a", 0.022, 0.8722, 0.0108], ["P", "4a", 0.1044, 0.9575, 0.7149], ["P", "4a", 0.1179, 0.9548, 0.2952], ["P", "4a", 0.2149, 0.5877, 0.4946], ["O", "4a", 0.0038, 0.4859, 0.7236], ["O", "4a", 0.0292, 0.3044, 0.5585], ["O", "4a", 0.039, 0.4872, 0.2296], ["O", "4a", 0.0506, 0.7655, 0.0688], ["O", "4a", 0.0849, 0.815, 0.6826], ["O", "4a", 0.1121, 0.0736, 0.6599], ["O", "4a", 0.1145, 0.7126, 0.505], ["O", "4a", 0.1181, 0.4622, 0.4576], ["O", "4a", 0.1474, 0.992, 0.3732], ["O", "4a", 0.1464, 0.9775, 0.0004], ["O", "4a", 0.1647, 0.3919, 0.9379], ["O", "4a", 0.1746, 0.8084, 0.28], ["O", "4a", 0.2208, 0.4681, 0.064], ["O", "4a", 0.2268, 0.0587, 0.2495]], "relaxed_in": "revPBE+D3", "starting_structure": "a measured one from the Crystallography Open Database", "before_relaxation": {"space_group": "P2_12_12_1", "cell": {"a": 9.017, "b": 9.606, "c": 18.689}, "sites": [["Cs", "4a", 0.0827, 0.1917, 0.1283], ["Cs", "4a", 0.2325, 0.6683, 0.8304], ["Ba", "4a", 0.0671, 0.0263, 0.5092], ["Ba", "4a", 0.0837, 0.147, 0.8845], ["Ba", "4a", 0.2485, 0.6662, 0.163], ["P", "4a", 0.0193, 0.8733, 0.0101], ["P", "4a", 0.1033, 0.9589, 0.7141], ["P", "4a", 0.1192, 0.9559, 0.2944], ["P", "4a", 0.2122, 0.5924, 0.4945], ["O", "4a", 0.0076, 0.4829, 0.7265], ["O", "4a", 0.0327, 0.3072, 0.5587], ["O", "4a", 0.0329, 0.4915, 0.2318], ["O", "4a", 0.0467, 0.7639, 0.0676], ["O", "4a", 0.0872, 0.817, 0.68], ["O", "4a", 0.1141, 0.0754, 0.6603], ["O", "4a", 0.1149, 0.7193, 0.5041], ["O", "4a", 0.1158, 0.4661, 0.4591], ["O", "4a", 0.1437, 0.9924, 0.3729], ["O", "4a", 0.1456, 0.9754, 0.0007], ["O", "4a", 0.1679, 0.3882, 0.9384], ["O", "4a", 0.1747, 0.8087, 0.2803], ["O", "4a", 0.225, 0.4612, 0.0643], ["O", "4a", 0.2344, 0.0559, 0.2519]]}}, "values": {"volume_Å3_per_atom": 18.11, "density_g_per_cm3": 4.09, "formation_energy_eV_per_atom": -2.599, "band_gap_eV": 5.08, "least_direct_gap_eV": 5.08, "magnetic_order": "none"}, "measured": ["The calculation began from the structure of COD 7037898 (Li et al., Dalton Transactions, 2016, doi:10.1039/c5dt05026j)."], "notes_on_the_results": {"notes": ["Relaxed Cs₂Ba₃(P₂O₇)₂: space group P2_12_12_1, 92 atoms in the primitive cell, 18.11 Å³ per atom, 4.09 g/cm³", "Neighbours: Cs1 has 11 O at 2.97 to 3.68 Å and 5 P at 3.47 to 3.86 Å [1 more O at 3.83 Å]. Cs2 has 10 O at 3.07 to 3.61 Å [1 more O at 3.90 Å]. Ba1 has 8 O at 2.63 to 3.17 Å. Ba2 has 7 O at 2.58 to 2.97 Å [3 more O at 3.63 to 3.69 Å]. Ba3 has 7 O at 2.69 to 2.91 Å [distorted BaO₇ pentagonal bipyramid]. P1, P2 and P4 have 4 O at 1.53 to 1.67 Å. P3 has 4 O (1 at 1.53, 2 at 1.54 and 1 at 1.65 Å) and 1 Cs at 3.47 Å. O1, O2, O4, O6, O10, O11 and O13 have 1 P at 1.53 to 1.54 Å, 2 Ba at 2.63 to 2.97 Å and 1 Cs at 3.18 to 3.54 Å. O3 has 1 P at 1.53 Å, 1 Ba at 2.91 Å and 3 Cs (1 at 3.15, 1 at 3.49 and 1 at 3.56 Å). O5 has 1 P at 1.53 Å, 1 Ba at 2.58 Å and 2 Cs at 3.17 and 3.38 Å. O7 has 1 P at 1.53 Å, 2 Ba at 2.82 and 3.17 Å and 2 Cs at 3.07 and 3.68 Å. O8 and O14 have 2 P at 1.65 to 1.67 Å (130 to 134° apart) and 2 Cs at 2.97 to 3.31 Å. O9 has 1 P at 1.54 Å, 2 Ba at 2.67 and 2.79 Å and 2 Cs at 3.59 and 3.61 Å. O12 has 1 P at 1.54 Å, 2 Ba at 2.69 and 2.97 Å and 1 Cs at 3.14 Å. The shortest Ba–P distance is 3.33 Å.", "Formation energy: −2.599 eV per atom, from bcc Cs (space group Im-3m), bcc Ba (space group Im-3m), black P (space group Cmce; measured enthalpies usually start from red P or else from white P, which lies higher) and O₂ molecules.", "Magnetism: no moments survive from a start with parallel spins.", "Band gap (revPBE+D3): 5.08 eV, direct, at Γ."]}, "run_times": {"this_calculation": ["The learned potential PET-MAD, first guess at the structure, which DFT may not use (92 atoms): 31 s on 4 vCPUs (AMD EPYC).", "revPBE+D3 single point, 2 runs (92 atoms): 61 s (24 k-points) and 2.6 min (8 k-points, spin-polarised) on 16 vCPUs (Intel Xeon).", "revPBE+D3 relaxation (92 atoms, 8 k-points, 8 steps): 2.2 min on 16 vCPUs (Intel Xeon).", "revPBE+D3 single point with band energies, 2 runs (92 atoms, 8 k-points): 51 s (bands at 4 k-points) and 80 s (bands at 28 k-points) on 16 vCPUs (Intel Xeon).", "s-dftd3, D3 dispersion energies at several volumes (92 atoms): 1 s on 4 vCPUs (AMD EPYC).", "Together these used 2.2 vCPU-hours."]}}